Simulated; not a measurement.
{"formula": "Ca3Ge2As4", "space_group": "P2_1/c", "property": "spin–orbit splittings at the band edges", "method": {"name": "r²SCAN with spin–orbit coupling", "program": "dft", "known_error": "In our tests on 11 semiconductors with no atom heavier than tellurium, r²SCAN's split-off energies were typically 5% under the measured ones (in Carrier and Wei, arXiv:cond-mat/0403409), while its gaps are usually too narrow, and its spin splittings have had only one test against measurement (Sakano et al., arXiv:1205.3005)."}, "notes": ["The bands, and so the gap, were made self-consistent with spin–orbit coupling, with no atom moved.", "The crystal has an inversion, which with time reversal keeps every level twofold, so no band's spins are split.", "Coordinates of k are in the reciprocal axes of the conventional cell."], "caution": "Some of these results are doubtful; see the notes after them.", "structure": {"cell": {"a": 7.311, "b": 17.932, "c": 7.271, "beta": 111.66}, "sites": [["Ca", "4e", 0.2176, 0.1833, 0.0127], ["Ca", "4e", 0.2556, 0.0583, 0.5115], ["Ca", "4e", 0.2627, 0.5616, 0.5022], ["Ge", "4e", 0.2096, 0.6271, 0.0311], ["Ge", "4e", 0.3185, 0.7409, 0.9205], ["As", "4e", 0.0027, 0.5595, 0.7453], ["As", "4e", 0.03, 0.6862, 0.2238], ["As", "4e", 0.4857, 0.1954, 0.7684], ["As", "4e", 0.4946, 0.0659, 0.2526]], "relaxed_in": "r²SCAN", "starting_structure": "a measured one from the Crystallography Open Database"}, "values": {"r²SCAN_gap_without_the_coupling_eV": 0.92, "r²SCAN_gap_with_the_coupling_eV": 0.9, "valence_top_at": "Γ", "conduction_bottom_at": "near k = (0.48, 0, −0.5)", "valence_spin_splitting_meV": 0, "valence_spin_splitting_coefficient_α_eV_Å": 0, "conduction_spin_splitting_meV": 0, "conduction_spin_splitting_coefficient_α_eV_Å": 0}, "ground_state": {"method": "r²SCAN", "program": "dft", "energy_above_hull_meV_per_atom": 0, "magnetic_order": "none"}, "notes_on_the_results": {"notes": ["Without the coupling, the valence edge at Γ has three levels within 326 meV. With it, the second pair of levels there lies 268 meV lower than the first, and the third 399 meV lower. The closest fit to one threefold level has a split-off energy of 166 meV. That doesn't count as a value, since levels so far apart may be unrelated, and fit by chance.", "Without the coupling, the conduction edge isn't a threefold level that lies clear of the other bands, so it gets no split-off energy.", "The remaining notes are on the crystal's structure and ground state.", "At its size, the gap in r²SCAN is typically 20 to 40% too narrow, by our tests, and can be under half the real one."]}, "run_times": {"this_property": ["r²SCAN+SOC single point with band energies (36 atoms, 20 k-points, with a search for the band edges over many further k-points): 1.8 min on 16 vCPUs (AMD EPYC)."]}}